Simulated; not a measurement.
{"formula": "NdNi2Ge2", "space_group": "I4/mmm", "property": "Raman spectrum", "method": {"name": "harmonic modes at Γ, from force constants by perturbation theory in r²SCAN", "program": "Our DFT code, with our own scripts for the modes and their symmetries", "known_error": "In our tests on 8 metals, half of 23 measured Raman lines were met within 2.1%, but three were 13 to 15% off."}, "notes": ["Only a few kinds of bond are examined in naming a mode's motion, so it may also stretch others.", "The lines' areas aren't calculated.", "The k-points can move a metal's low modes far: in our tests a denser mesh raised one by half in one metal, and made a large imaginary one real in another.", "Our tests of these vibrations against measurement had no crystal with a partly filled 4f shell in the core.", "The remaining notes are on the crystal's structure and ground state.", "Nd is calculated as trivalent, with its 4f electrons held in the core, so their moment and levels are left out. Its PAW file is pslibrary's, regenerated with an added f projector that was set by agreement with VASP."], "caution": "Some of these results are doubtful; see the notes after them.", "structure": {"cell": {"a": 4.118, "c": 9.827}, "sites": [["Nd", "2a", 0, 0, 0], ["Ni", "4d", 0, 0.5, 0.25], ["Ge", "4e", 0, 0, 0.3669]], "relaxed_in": "r²SCAN", "starting_structure": "a calculated one from the Materials Project"}, "values": {"lines_allowed_by_symmetry": 4, "strongest_line_cm-1": null, "strongest_line_percent_of_area": null, "strongest_line_efficiency_1e-9_per_cm_per_sr": null, "total_efficiency_1e-9_per_cm_per_sr": null, "lines": [{"frequency_cm-1": 61, "symmetry": "Eg", "kinetic_energy_and_motion": "Ni 60%, Ge 40%"}, {"frequency_cm-1": 171, "symmetry": "B1g", "kinetic_energy_and_motion": "Ni 100%"}, {"frequency_cm-1": 211, "symmetry": "A1g", "kinetic_energy_and_motion": "Ge 100%"}, {"frequency_cm-1": 247, "symmetry": "Eg", "kinetic_energy_and_motion": "Ge 60%, Ni 40%; stretches Ni–Ge"}], "optical_modes_by_where_symmetry_allows_them": {"Raman": "A1g + B1g + 2Eg", "infrared": "2A2u + 2Eu"}}, "ground_state": {"method": "r²SCAN", "program": "our DFT code", "energy_above_hull_meV_per_atom": 0, "magnetic_order_without_4f_moments": "none"}, "notes_on_the_results": {"notes": ["In r²SCAN the crystal has no gap, so any laser would be in resonance.", "A separate calculation of its harmonic spectrum, by frozen waves, found no imaginary mode at its own wavevectors."]}, "run_times": {"this_property": ["Our DFT code, r²SCAN DFPT Γ-point phonons with their ground state (5 atoms, 1,125 k-points): 81 s on 16 vCPUs (AMD EPYC)."]}}